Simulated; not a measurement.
{"formula": "CoSO4", "space_group": "Pnma", "property": "band gap", "method": {"name": "HSE06, without phonons or spin–orbit coupling", "program": "dft", "known_error": "In our tests on 44 magnetic insulators of 3d metals, HSE06 missed the measured gap, mostly an edge of absorption, by 0.7 eV on average, and was usually too wide."}, "notes": ["Excitations within a partly filled d shell can absorb light far below this gap.", "Coordinates of k are in the reciprocal axes of the conventional cell.", "The remaining notes are on the crystal's structure and ground state.", "r²SCAN+U can choose the wrong magnetic order, or give one to a crystal that really has none."], "structure": {"cell": {"a": 8.636, "b": 6.693, "c": 4.746}, "sites": [["Co", "4a", 0, 0, 0], ["S", "4c", 0.1792, 0.25, 0.4783], ["O", "4c", 0.1259, 0.25, 0.776], ["O", "4c", 0.3534, 0.25, 0.462], ["O", "8d", 0.126, 0.0665, 0.3409]], "relaxed_in": "r²SCAN+U (U = 2.3 eV on Co)", "starting_structure": "a measured one from the Crystallography Open Database"}, "values": {"band_gap_eV": 5.02, "gap_type": "indirect, but nearly direct", "valence_top_at": "zone-boundary point k = (0.5, 0, 0.5)", "conduction_bottom_at": "zone-boundary point k = (0.5, 0.5, 0.5)", "least_direct_gap_eV": 5.04, "least_direct_gap_at": "zone-boundary point k = (0.5, 0, 0.5)", "sizes_of_the_largest_moments_within_atomic_spheres_μB": {"Co": 2.62}}, "measured": ["Measured: ordered moment 3.2 μB (β, powder, for Co, non-collinear antiferromagnetic state, low temperature, neutron diffraction).", "Measured: ordered moment 3.8 μB (β, for Co, 4.2 K).", "Measured: ordered moment 3.84 μB (β, for Co, 4.2 K, neutron diffraction)."], "ground_state": {"method": "r²SCAN+U", "program": "dft", "energy_above_hull_meV_per_atom": 0, "band_gap_eV": 3.8, "magnetic_order": "antiferromagnetic"}, "run_times": {"this_property": ["HSE06 single point with band energies (24 atoms, 24 k-points, bands at 3 k-points, spin-polarised): 6.0 min on 16 vCPUs (AMD EPYC)."]}}